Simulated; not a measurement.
{"formula": "YTi2Ga4", "space_group": "I4/mmm", "property": "electric field gradients and quadrupole couplings", "method": {"name": "r²SCAN", "program": "dft", "known_error": "In our tests on 74 crystals, none a known magnet or with a U, 83 quadrupole couplings lay typically 10% from the measured ones, but small ones can be far off, and in four salts with nearly degenerate d orbitals Fe's Mössbauer splittings were mostly 1.6 to 3 times too large."}, "notes": ["The gradients are for atoms at rest. Vzz is the tensor's principal value of largest size. A coupling is the size of eQVzz/h, for the isotope's tabulated quadrupole moment Q (Stone, IAEA, INDC(NDS)-0833, 2021).", "The gradients are those of the magnetic state, whose order, uneven filling of the orbitals or slight distortion can give a site a gradient or an asymmetry that the structure's symmetry forbids. Where it makes a site's atoms differ, the largest is given. An NQR line leaves out the hyperfine field of that order, which would split it.", "The remaining notes are on the crystal's structure and ground state.", "r²SCAN can give a metal moments that are too large, or that the real one lacks, and can choose the wrong order."], "caution": "Some of these results are doubtful; see the notes after them.", "structure": {"cell": {"a": 6.681, "c": 5.547}, "sites": [["Y", "2a", 0, 0, 0], ["Ti", "4d", 0, 0.5, 0.25], ["Ga", "8h", 0.3056, 0.3056, 0]], "relaxed_in": "r²SCAN", "starting_structure": "a measured one from the Crystallography Open Database"}, "values": {"sites": {"Y": {"Vzz_1e21_V_per_m2": 7.71, "asymmetry": 0.0}, "Ti": {"Vzz_1e21_V_per_m2": -2.4, "asymmetry": 0.0, "isotope": "49Ti", "quadrupole_coupling_size_MHz": 14.3, "highest_NQR_line_MHz": 3.07}, "Ga": {"Vzz_1e21_V_per_m2": -6.46, "asymmetry": 0.39, "Vzz_axis": "at right angles to c", "isotope": "69Ga", "quadrupole_coupling_size_MHz": 26.7, "highest_NQR_line_MHz": 13.7}}}, "ground_state": {"method": "r²SCAN", "program": "dft", "energy_above_hull_meV_per_atom": 24, "magnetic_order": "antiferromagnetic"}, "notes_on_the_results": {"notes": ["By Löwdin's projections, Ga's p orbital along the axis of Vzz holds 0.89 electrons, and the two across it 0.76 each on average. These counts move charge from anions to cations, so they compare only between sites with like neighbours, and to about 0.03 electron. In our tests an imbalance of under 0.2 electron followed the gradient poorly.", "At Y and Ti, a coarser mesh of k-points may change the gradient by up to a quarter, or by 0.04 × 10²¹ V/m² where it is small."]}, "run_times": {"this_property": ["r²SCAN single point with electric field gradients, 2 runs (14 atoms, spin-polarised): 23 s (360 k-points) and 41 s (768 k-points) on 16 vCPUs (AMD EPYC).", "r²SCAN single point (14 atoms, 360 k-points, spin-polarised): 23 s on 16 vCPUs (AMD EPYC).", "Together these used 23 vCPU-minutes."]}}